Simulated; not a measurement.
{"material": "amorphous SiO₂/largely crystalline HfO₂ with an oxide layer of 75% Ge and 25% Ce", "family": "dipole layers between amorphous silica and largely crystalline hafnia", "design": {"dopant": "Ge", "codopant": "Ce", "share": 25}, "added_cations_1e14_per_cm2": {"Ce": 1.81, "Ge": 5.44}, "method": "Learned potentials made this structure. NEP89 quenched the two films, and PET-MAD relaxed them, and then, with every mass set to 25 u, melted the middle of the stack at 5000 K, held it at 3200 K for 4.5 ps, cooled it to 1400 K in 9 ps and then to 100 K, and relaxed it. r²SCAN at 500 eV (PAW, Γ point, dipole correction) then relaxed it for up to 12 steps, towards 0.12 eV/Å. Atoms tagged 0 stayed where the potentials put them, and those tagged 2 moved as one body. The undoped stacks' and crystalline oxides' values were calculated beforehand in the DFT code, with the same PAW files. A threshold shift is the vacuum step of a blank, which is the same stack with a layer of HfO₂, less this stack's.", "check_against_measurements": "This method missed its check: for six elements, differences between mean shifts were 0.32 V off, where 0.25 was allowed and predicting no change gives 0.44. That supports a large change's direction, and not its size. The other quantities are unchecked. No measured shift was compared for Ce. No measured shift was compared for Ge.", "limits": "There is no silicon channel, gate metal or fixed charge, and the layer was put at the interface by hand. The potentials have no explicit long-range electrostatics. PET-MAD's energies favour large dipoles more than r²SCAN's do, so it probably exaggerates differences between layers. The slab's free faces can set its gap. The melt's height is fixed by an assumed volume for each oxide, which the added thickness mostly repeats.", "note": "This is one small glass. Its step scatters from glass to glass by 0.6 to 1.2 V, depending on the layer, so only the mean of many is a prediction. A state's shares are as the DFT code divides it among the atoms, and another division would give other shares.", "zero_of_the_shifts": "The blank only adds HfO₂ to HfO₂, which should shift nothing, yet its vacuum step lies 0.26 ± 0.05 V from that of the stack with no layer, for an unknown cause. So the zero of these shifts is unsure by about that much, and those from the blank were mostly more negative than the measured ones.", "threshold_shift_of_all_cells_V": {"mean": -0.281, "standard_error": 0.07, "cells": 121, "mean_from_the_stack_with_no_layer": -0.006}, "r2SCAN": {"vacuum_step_hafnia_less_silica_eV": -0.838, "slab_gap_eV": 1.178, "highest_filled_state_shares": {"O": 0.95, "Si": 0.0, "Hf": 0.04, "Ge": 0.0, "Ce": 0.0}, "lowest_empty_state_shares": {"O": 0.04, "Si": 0.0, "Hf": 0.0, "Ge": 0.0, "Ce": 0.96}, "threshold_shift_V": -0.851, "largest_force_left_eV_per_angstrom": 0.076, "dopants": {"Ce": {"effective_coordination_number": 4.15, "oxygen_bond_angstrom": 2.18, "share_of_its_oxygens_on_Si": 0.36, "share_of_its_oxygens_on_Hf": 0.73}, "Ge": {"effective_coordination_number": 4.18, "oxygen_bond_angstrom": 1.781, "share_of_its_oxygens_on_Si": 0.17, "share_of_its_oxygens_on_Hf": 0.75}}, "Si_O_Si_bridges": 44, "oxygens_on_one_Si": 8, "O_O_bonds": 0}, "structure_from_the_learned_potentials": {"cell_angstrom": [10.5, 10.5, 29.0], "elements": "O O O O O O O O O Si O O Si Si O Si Si Si O O O O O O O Si O O O O O Si O O O O O O O O O O Si Si Si O Si O O O Si O O O Si Si O O Si Si Si O Si O Si Si O O Si O Si Si O Hf O O O O O O O Hf Hf O O O Hf Hf O Hf O O O Hf Hf O Hf O O O Hf O O O O O O Hf O O O O Hf O O Hf O Hf Hf O O O O Hf O Hf O O O O O Hf O Hf Hf O Hf Hf O Hf O Hf O O O O Ge Ge Ge O O O Ge O O Ge O Ce Ge O O O O O Ce O O O", "tags": "100100010010101110101101110110001101111000110010000000101110111110110000222121121221112121122211111112121211212221111122122112111222221221222122111111111111111111111111", "positions_angstrom": [[2.387, 2.3, 10.434], [7.977, 2.748, 6.795], [0.426, 9.484, 7.377], [4.87, 9.607, 13.972], [2.584, 2.646, 5.667], [4.185, 0.449, 6.128], [9.515, 9.741, 5.19], [1.59, 5.459, 9.804], [2.039, 4.202, 7.693], [7.746, 1.691, 7.99], [2.637, 9.174, 12.531], [6.371, 1.012, 7.533], [2.636, 1.073, 9.383], [0.568, 9.525, 5.751], [6.057, 6.528, 10.487], [5.364, 5.269, 9.642], [1.546, 6.299, 11.184], [9.56, 9.828, 8.165], [6.308, 10.303, 10.352], [1.297, 8.131, 5.253], [8.597, 6.161, 10.01], [4.225, 0.834, 9.389], [8.597, 4.931, 5.553], [10.124, 9.044, 12.428], [7.469, 2.056, 9.585], [2.459, 2.113, 12.058], [0.085, 3.268, 6.165], [9.016, 1.196, 13.85], [7.938, 5.809, 12.409], [8.351, 9.051, 7.409], [9.152, 0.88, 7.995], [5.559, 10.349, 6.786], [3.004, 3.501, 12.724], [0.215, 6.013, 12.056], [2.138, 6.81, 7.429], [1.908, 10.316, 10.124], [9.686, 9.25, 9.666], [6.668, 1.754, 12.236], [0.981, 1.791, 12.606], [9.245, 4.48, 8.137], [2.243, 1.184, 7.82], [7.773, 6.522, 7.504], [9.517, 5.484, 13.008], [2.552, 9.055, 10.928], [9.147, 3.828, 6.629], [1.614, 5.299, 5.37], [3.957, 4.756, 12.229], [8.038, 7.598, 5.168], [1.598, 0.23, 5.418], [6.657, 4.666, 8.764], [1.607, 3.85, 6.175], [4.051, 5.562, 8.687], [10.165, 6.702, 6.533], [6.602, 9.758, 5.646], [7.229, 1.045, 10.853], [1.216, 6.734, 6.094], [3.535, 1.029, 12.604], [4.796, 4.926, 13.615], [4.987, 9.91, 9.524], [2.69, 1.112, 6.25], [7.558, 6.749, 11.103], [1.596, 7.81, 10.651], [9.141, 9.336, 11.203], [4.061, 8.861, 10.336], [3.436, 10.162, 13.521], [8.066, 5.465, 8.685], [4.805, 4.362, 10.897], [8.616, 0.368, 11.291], [8.619, 6.443, 6.132], [5.19, 9.317, 8.018], [2.451, 5.576, 8.442], [8.099, 9.102, 5.797], [5.555, 4.023, 22.015], [4.085, 7.524, 23.402], [2.789, 2.277, 23.777], [1.66, 5.866, 20.134], [5.232, 9.273, 23.828], [6.904, 5.819, 20.161], [7.927, 6.052, 17.641], [8.084, 4.025, 21.825], [0.599, 2.542, 17.974], [6.671, 5.773, 22.306], [1.421, 2.276, 22.303], [7.536, 2.191, 20.253], [0.619, 5.34, 17.446], [7.292, 3.281, 14.69], [1.422, 9.275, 22.3], [2.637, 0.585, 19.71], [10.483, 2.273, 23.829], [5.36, 10.091, 18.604], [9.308, 6.195, 14.437], [2.79, 9.278, 23.775], [2.788, 5.78, 23.776], [4.085, 0.523, 23.405], [4.664, 4.934, 18.058], [6.962, 0.837, 18.183], [7.853, 4.121, 19.686], [7.955, 9.022, 14.828], [3.113, 3.981, 18.567], [6.447, 8.536, 17.619], [1.666, 6.539, 16.145], [2.835, 7.525, 21.818], [4.578, 10.168, 16.697], [5.23, 5.773, 23.828], [4.553, 6.626, 19.064], [8.039, 5.776, 23.782], [1.429, 9.3, 20.022], [6.109, 9.176, 15.49], [0.305, 4.026, 22.016], [9.524, 10.489, 19.229], [0.306, 7.526, 22.015], [10.483, 9.275, 23.828], [9.336, 7.525, 23.408], [2.048, 0.149, 17.718], [6.563, 0.911, 15.258], [3.542, 4.141, 15.136], [6.316, 3.684, 18.441], [6.709, 2.441, 16.772], [4.084, 4.023, 23.406], [8.085, 0.525, 21.823], [3.976, 9.286, 19.771], [8.041, 2.277, 23.783], [8.086, 7.524, 21.824], [1.246, 4.004, 19.189], [9.648, 4.791, 19.285], [6.672, 2.275, 22.308], [4.295, 1.249, 18.949], [9.379, 7.691, 19.087], [6.938, 9.487, 20.057], [2.835, 0.526, 21.819], [5.557, 0.525, 22.016], [9.338, 0.524, 23.406], [0.306, 0.525, 22.012], [1.42, 5.777, 22.302], [2.855, 7.508, 19.662], [5.232, 2.274, 23.832], [6.673, 9.275, 22.305], [0.286, 9.222, 18.181], [5.559, 7.524, 22.015], [9.335, 4.024, 23.409], [8.04, 9.278, 23.781], [7.365, 7.531, 19.143], [2.832, 4.025, 21.821], [10.482, 5.775, 23.83], [10.164, 0.013, 16.6], [10.201, 7.658, 16.779], [8.003, 0.541, 19.777], [3.091, 0.617, 16.351], [10.29, 2.404, 13.702], [3.563, 5.73, 16.489], [8.614, 2.613, 16.998], [3.496, 2.271, 15.963], [10.177, 1.798, 16.757], [5.483, 4.155, 16.208], [1.83, 4.977, 14.865], [7.334, 1.725, 13.868], [7.879, 8.285, 11.37], [6.946, 5.549, 14.876], [9.68, 6.232, 17.962], [9.613, 3.864, 13.041], [2.491, 10.449, 14.838], [1.593, 2.244, 20.242], [5.908, 7.181, 15.179], [2.938, 5.984, 11.975], [10.004, 8.788, 14.61], [0.445, 2.459, 15.3], [1.341, 7.884, 14.736], [1.957, 7.83, 17.891]]}, "structure_after_r2SCAN": {"cell_angstrom": [10.5, 10.5, 29.0], "elements": "O O O O O O O O O Si O O Si Si O Si Si Si O O O O O O O Si O O O O O Si O O O O O O O O O O Si Si Si O Si O O O Si O O O Si Si O O Si Si Si O Si O Si Si O O Si O Si Si O Hf O O O O O O O Hf Hf O O O Hf Hf O Hf O O O Hf Hf O Hf O O O Hf O O O O O O Hf O O O O Hf O O Hf O Hf Hf O O O O Hf O Hf O O O O O Hf O Hf Hf O Hf Hf O Hf O Hf O O O O Ge Ge Ge O O O Ge O O Ge O Ce Ge O O O O O Ce O O O", "tags": "100100010010101110101101110110001101111000110010000000101110111110110000222121121221112121122211111112121211212221111122122112111222221221222122111111111111111111111111", "positions_angstrom": [[2.415, 2.449, 10.339], [7.977, 2.748, 6.795], [0.426, 9.484, 7.377], [4.909, 9.842, 13.876], [2.584, 2.646, 5.667], [4.185, 0.449, 6.128], [9.515, 9.741, 5.19], [1.556, 5.536, 9.786], [2.039, 4.202, 7.693], [7.746, 1.691, 7.99], [2.663, 9.333, 12.498], [6.371, 1.012, 7.533], [2.655, 1.161, 9.369], [0.568, 9.525, 5.751], [6.063, 6.605, 10.403], [5.376, 5.307, 9.614], [1.526, 6.437, 11.13], [9.56, 9.828, 8.165], [6.308, 10.361, 10.322], [1.297, 8.131, 5.253], [8.608, 6.212, 9.979], [4.238, 0.889, 9.364], [8.597, 4.931, 5.553], [10.129, 9.178, 12.363], [7.46, 2.121, 9.552], [2.476, 2.279, 11.963], [0.085, 3.268, 6.165], [9.036, 1.417, 13.774], [7.929, 5.969, 12.36], [8.351, 9.051, 7.409], [9.152, 0.88, 7.995], [5.559, 10.349, 6.786], [2.946, 3.686, 12.637], [0.215, 6.198, 12.044], [2.138, 6.81, 7.429], [1.902, 10.449, 10.14], [9.692, 9.274, 9.657], [6.657, 1.868, 12.17], [1.004, 1.892, 12.508], [9.245, 4.48, 8.137], [2.243, 1.184, 7.82], [7.773, 6.522, 7.504], [9.508, 5.584, 12.922], [2.536, 9.167, 10.907], [9.147, 3.828, 6.629], [1.614, 5.299, 5.37], [3.931, 4.91, 12.156], [8.038, 7.598, 5.168], [1.598, 0.23, 5.418], [6.657, 4.666, 8.764], [1.607, 3.85, 6.175], [4.051, 5.562, 8.687], [10.165, 6.702, 6.533], [6.602, 9.758, 5.646], [7.209, 1.119, 10.816], [1.216, 6.734, 6.094], [3.576, 1.204, 12.456], [4.776, 5.163, 13.514], [4.982, 9.957, 9.507], [2.69, 1.112, 6.25], [7.554, 6.854, 11.023], [1.564, 7.942, 10.598], [9.122, 9.43, 11.166], [4.037, 8.928, 10.315], [3.473, 10.374, 13.42], [8.066, 5.465, 8.685], [4.827, 4.438, 10.888], [8.604, 0.459, 11.246], [8.619, 6.443, 6.132], [5.19, 9.317, 8.018], [2.451, 5.576, 8.442], [8.099, 9.102, 5.797], [5.597, 4.604, 21.788], [4.127, 8.105, 23.175], [2.831, 2.858, 23.55], [1.719, 6.423, 19.911], [5.274, 9.854, 23.601], [6.929, 6.366, 19.962], [8.01, 6.484, 17.606], [8.126, 4.606, 21.598], [0.58, 3.102, 17.798], [6.713, 6.354, 22.078], [1.463, 2.857, 22.075], [7.661, 2.78, 20.015], [0.686, 5.856, 17.251], [7.226, 3.533, 14.504], [1.464, 9.856, 22.073], [2.729, 1.13, 19.485], [10.525, 2.854, 23.602], [5.421, 10.53, 18.417], [9.252, 6.09, 14.424], [2.832, 9.859, 23.548], [2.83, 6.36, 23.549], [4.127, 1.104, 23.178], [4.733, 5.497, 17.878], [6.999, 1.316, 18.041], [7.924, 4.704, 19.423], [7.984, 9.307, 14.599], [3.151, 4.51, 18.238], [6.594, 9.002, 17.482], [1.758, 7.001, 15.965], [2.877, 8.106, 21.59], [4.584, 10.434, 16.552], [5.272, 6.354, 23.6], [4.554, 7.184, 18.863], [8.081, 6.357, 23.554], [1.481, 9.867, 19.815], [6.196, 9.455, 15.375], [0.347, 4.607, 21.788], [9.56, 11.011, 19.047], [0.348, 8.107, 21.788], [10.525, 9.856, 23.601], [9.378, 8.106, 23.18], [2.057, 0.665, 17.53], [6.596, 1.183, 15.209], [3.565, 4.526, 15.088], [6.335, 4.193, 18.265], [6.67, 2.85, 16.65], [4.126, 4.604, 23.178], [8.127, 1.106, 21.596], [4.025, 9.846, 19.619], [8.083, 2.858, 23.555], [8.128, 8.105, 21.596], [1.315, 4.544, 18.997], [9.765, 5.347, 19.148], [6.714, 2.856, 22.08], [4.364, 1.729, 18.601], [9.518, 8.199, 18.956], [6.997, 10.02, 19.888], [2.877, 1.106, 21.592], [5.599, 1.106, 21.788], [9.38, 1.104, 23.179], [0.348, 1.106, 21.784], [1.462, 6.358, 22.074], [2.881, 8.065, 19.455], [5.274, 2.855, 23.605], [6.715, 9.856, 22.078], [0.327, 9.756, 18.017], [5.601, 8.105, 21.787], [9.377, 4.605, 23.182], [8.082, 9.858, 23.553], [7.519, 8.075, 19.074], [2.874, 4.606, 21.594], [10.524, 6.356, 23.603], [10.166, 0.532, 16.442], [10.186, 8.175, 16.602], [8.054, 1.101, 19.595], [3.17, 0.973, 16.186], [10.306, 2.616, 13.526], [3.668, 6.257, 16.276], [8.58, 3.104, 16.814], [3.65, 2.593, 15.765], [10.17, 2.32, 16.602], [5.527, 4.597, 16.054], [1.88, 5.373, 14.762], [7.338, 1.936, 13.788], [7.858, 8.385, 11.306], [6.985, 5.809, 14.708], [9.768, 6.756, 17.794], [9.597, 3.974, 12.722], [2.521, 10.757, 14.711], [1.694, 2.795, 20.011], [5.992, 7.456, 15.124], [2.953, 6.156, 11.862], [10.081, 9.386, 14.521], [0.446, 2.877, 15.104], [1.292, 8.25, 14.54], [1.992, 8.366, 17.675]]}, "run_times": ["melt and quench of 2 cells with the learned potential PET-MAD, 64 runs (168 atoms): 2,099 to 6,248 s each on 4 vCPUs (AMD EPYC, Intel Xeon).", "r²SCAN relaxation, 127 runs (168 atoms): 336 to 10,335 s each on 16 vCPUs (AMD EPYC, Intel Xeon).", "HSE06 single point, 4 runs (168 atoms): 605 to 1,280 s each on 16 vCPUs (AMD EPYC, Intel Xeon)."]}